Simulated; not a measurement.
{"material": "amorphous Hf₅₄Zr₂₇Y₁₀Si₉ oxide", "nominal_atomic_percent": {"Hf": 18.31, "O": 66.1, "Si": 3.05, "Y": 3.39, "Zr": 9.15}, "how_its_cells_were_made": "The learned potential PET-MAD-S 1.6 cooled 6 melts of about 100 atoms (starting temperature 4000 to 4500 K) at 89 to 99 K/ps, with its pressure corrected to DFT's, to 45% of their starting temperature, and then to 300 K in a few ps. VASP, in r²SCAN+rVV10 without spin, then relaxed each glass's atoms and volume at 0 K. Springs kept the hot anions from pairing. So fast a quench leaves more disorder than a real glass has, and the composition may really crystallise or unmix.", "cells": 6, "density": {"method": "The volume that VASP's r²SCAN+rVV10 gave after the learned potential's quench.", "known_error": "It was 4% from the measured density (root mean square) in 45 oxide glasses and dense films.", "g_per_cm3": 7.35}, "thermal_conductivity": {"method": "Calculated by the harmonic theory of Allen and Feldman, in r²SCAN+rVV10 without spin, by our plane-wave PAW DFT code. That relaxed each cell's atoms again at its volume, to 0.003 eV/Å, and found its force constants by perturbation theory, at 500 eV and Γ. They were interpolated to 4×4×4 wavevectors, with the long-ranged forces of the Born charges. A mode's diffusivity sums its couplings to the others by the heat flux, and we gave that sum's delta function a Gaussian's standard deviation of 1.1 to 1.2 meV, which is four spacings of the lower half of the modes. The modes have Bose–Einstein statistics, and the structure is frozen at every temperature. Anharmonicity, the long free paths of sound waves, any electrons' heat and a film's interfaces are left out.", "known_error": "It usually reads low, and it failed its check on films. For about 55 bulk oxide glasses at room temperature, it gave a median 0.8 of the measured value, and 0.65 to 1.1 for eight in ten. About a quarter of those were measured as diffusivities, which we multiplied by our own heat capacities. For 19 oxide and nitride films the median was 0.8 too, but that range was 0.5 to 1.6, and it predicted the changes between one laboratory's films no better than assuming none. In–Zn and In–Ga–Zn oxides read 0.45 to 0.75, and no oxide of Hf or Zr could be checked. Other temperatures are nearly unchecked, and the cold values can be much lower still, as Si₃N₄'s was at 100 K.", "numerical_tests": "In tests on three to fourteen oxide cells each, other k-points, a higher cutoff or HSE06 moved the value at 300 K by under 2%. Twice the atoms moved Al₂O₃'s by 2%, and SiO₂'s by −1 ± 8%. VASP's force constants, with our own sum, agreed within 3% in two cells.", "at_300_k_w_per_m_k": 0.844, "its_standard_error_over_the_cells": 0.01, "by_cell_at_300_k_w_per_m_k": {"1": 0.854, "2": 0.815, "3": 0.865, "4": 0.862, "5": 0.862, "6": 0.805}, "thermal_diffusivity_at_300_k_mm2_per_s": 0.342, "by_temperature_w_per_m_k": {"100 K": 0.416, "150 K": 0.578, "200 K": 0.697, "250 K": 0.783, "300 K": 0.844, "400 K": 0.92, "500 K": 0.962, "600 K": 0.988}}, "minimum_thermal_conductivity": {"method": "Cahill and Pohl's formula, for comparison, with the speeds of sound from Voigt's averages of VASP's r²SCAN+rVV10 elastic constants. For those a learned potential proposed how the ions follow a strain.", "known_error": "For about 75 oxides and nitrides, the value at 300 K was a median 1.0 times the measured one, and 0.7 to 1.6 for eight in ten. Such cells' Young's moduli average about a fifth under the measured ones, so the speeds are probably a tenth low.", "longitudinal_and_transverse_speeds_km_per_s": [5.1, 2.64], "at_300_k_w_per_m_k": 0.95, "at_high_temperature_w_per_m_k": 1.1}, "thermodynamics": {"method": "Our harmonic sums over the same r²SCAN+rVV10 modes of our DFT code, at constant volume.", "known_error": "They weren't checked against measurements. They leave out anharmonicity, expansion, the glass transition and the configurational entropy.", "heat_capacity_j_per_g_k": {"100 K": 0.138, "150 K": 0.208, "200 K": 0.264, "250 K": 0.305, "300 K": 0.336, "400 K": 0.376, "500 K": 0.399, "600 K": 0.413}, "vibrational_entropy_at_300_k_j_per_k_and_mole_of_atoms": 19.5, "zero_point_energy_mev_per_atom": 70.4}, "vibrations": {"method": "Our sums over the same harmonic r²SCAN+rVV10 modes and Allen–Feldman diffusivities of our DFT code, with the cells pooled. A participation ratio is 1 where all atoms share a mode's energy equally.", "known_error": "They weren't checked against measurements. In four cells of various glasses, VASP's wavenumbers agreed within about 5 cm⁻¹ (root mean square). So small a cell describes the lowest band poorly, and overstates a localised mode's participation ratio.", "columns": ["per cent of the modes", "their mean diffusivity in mm²/s", "per cent of the conductivity at 300 K", "their mean participation ratio at Γ", "per cent of the infrared intensity at Γ, by the Born charges of every cell"], "by_wavenumber_per_cm": {"0 to 100": [8.6, 0.575, 19.1, 0.23, 0.8], "100 to 200": [18.4, 0.39, 27.1, 0.3, 5.1], "200 to 300": [16.5, 0.304, 17.5, 0.39, 16.2], "300 to 400": [13.8, 0.289, 12.4, 0.37, 25.4], "400 to 500": [13.8, 0.29, 10.8, 0.33, 22.4], "500 to 600": [11.8, 0.277, 7.4, 0.31, 13.1], "600 to 700": [6.9, 0.292, 3.8, 0.26, 4.6], "700 to 800": [5.3, 0.193, 1.5, 0.17, 3.6], "800 to 900": [2.3, 0.086, 0.2, 0.07, 2.8], "900 to 1000": [2.1, 0.079, 0.1, 0.05, 4.0], "1000 to 1100": [0.7, 0.078, 0.0, 0.04, 1.9]}}, "dielectric_response": {"method": "Perturbation theory in r²SCAN+rVV10 by our DFT code, on a shifted 2×2×2 mesh, with the ions' part from the harmonic modes at Γ. One soft mode can dominate that part in a cell, so these are medians over every cell.", "known_error": "These weren't themselves checked against measurements. In 356 oxide cells both constants were a median 2% above those of a method in VASP, whose static constant erred by about 25% against measured oxides. That one was 1.6 to 1.8 times too high for five of nine films with much La or Zr, and only 0.4 to 0.6 of the four highest measured constants, those of Nb₂O₅, SrTa₂O₆, LaLuO₃ and a bismuth borate.", "electronic_dielectric_constant": 4.25, "static_dielectric_constant": 18.9, "mean_born_charges_e": {"Hf": 4.95, "O": -2.43, "Si": 3.53, "Y": 3.99, "Zr": 5.04}}, "run_times": ["r²SCAN+rVV10 relaxation, perturbation theory with a field and Allen–Feldman sums in our DFT code, 6 runs (98 to 103 atoms): 635 to 852 s each on 16 vCPUs (AMD EPYC)."]}